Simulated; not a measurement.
{"material": "amorphous Al₂Mg₂O₅ on GaN", "family": "amorphous insulators on GaN and silicon carbide", "design": {"channel": "GaN", "host": "Mg", "guest": "Al", "share": 0.5, "nitrogen": 0}, "what": "one cell of amorphous Al₂Mg₂O₅", "formula": "Al28Mg28O70", "method": "Quenched from the melt with the learned potential PET-MAD, which also gave the vibrations, and relaxed with its cell in r²SCAN (our DFT code). The gap with vibrations is from one snapshot, so its difference from the gap at rest is noisy. A gap is at Γ. It passes over one filled level for every 20 anions, and up to as many empty ones that are spread over fewer than ten atoms. The optical permittivity is from r²SCAN in VASP.", "check_against_measurements": {"summary": "Barriers for holes were compared with 18 photoemission values from three groups, mostly of simple oxides on GaN. A change of insulator within one group's values was 0.63 eV off, against 1.03 eV for predicting no change, but among the metal oxides alone it was hardly better than predicting no change. Barriers for electrons failed the same check (1.6 eV off, no better than no change), and oxynitrides, the interface's own dipole and the other properties are unchecked.", "properties": {"barrier for holes": {"bar": "missed, with an error in a change of 0.63 eV, where 0.5 was allowed and predicting no change gives 1.03", "least_change_taken_as_resolved": "0.65 eV"}}, "failed": {"barrier for electrons": "an error in a change of 1.63 eV, against a bar of 0.50 and 1.60 for predicting no change"}}, "known_limit": "Against 12 measured cases on GaN and SiC, ten of this method's conduction edges were within about 0.8 eV, as often high as low. MgO's was about 3 eV too low, and that of an oxide of Al and Ti 1.5 eV too high. So a change in the barrier for electrons between insulators was no better than predicting none.", "caveats": ["By our own rule, a cell is partly crystallised if its cations' strongest Bragg peak is over half a perfect crystal's. Glassy ones have 0.15 to 0.4 of it, and some lie between.", "The hybrid's gaps of these glasses can miss those of real films by about 2 eV either way. Silica's is 9.9 eV against a measured 8.9 (Afanas'ev and Stesmans, 2000), and MgO's barriers on GaN are 2.3 eV for holes and 0.1 for electrons, against a measured 1.2 and 2.8 (Supardan and colleagues, 2019)."], "quench_ps": 13.8, "partly_crystallised": false, "density_g_cm3": 2.924, "optical_permittivity_zz": 2.74, "gap_ev": {"r2scan": 4.017, "hse06": 5.06, "dielectric_dependent_pbe0": 6.926, "dielectric_dependent_pbe0_with_vibrations": 6.629}, "cations": {"Al": {"anions_around": 4.214, "median_bond_angstrom": 1.78}, "Mg": {"anions_around": 4.571, "median_bond_angstrom": 2.019}}, "largest_force_left_ev_angstrom": 0.015, "structure_from_learned_potential": {"lattice_angstrom": [[11.295, 0.0, 0.0], [0.0, 11.295, 0.0], [0.0, 0.0, 11.295]], "sites_fractional": [["Al", 0.7623, 0.8271, 0.4396], ["O", 0.155, 0.4577, 0.0427], ["O", 0.4119, 0.4758, 0.7758], ["O", 0.7489, 0.95, 0.0876], ["O", 0.8908, 0.2372, 0.4676], ["Al", 0.6638, 0.8335, 0.1538], ["Mg", 0.0871, 0.0441, 0.3337], ["Mg", 0.4714, 0.7175, 0.7152], ["O", 0.4264, 0.0688, 0.9156], ["Al", 0.0524, 0.8228, 0.4681], ["Mg", 0.5726, 0.5815, 0.175], ["O", 0.9635, 0.0805, 0.2241], ["O", 0.1547, 0.4982, 0.77], ["Al", 0.7032, 0.6154, 0.6036], ["O", 0.9405, 0.0981, 0.9019], ["Al", 0.2505, 0.1155, 0.1173], ["Al", 0.8576, 0.8055, 0.7013], ["O", 0.0794, 0.2765, 0.7081], ["Al", 0.5066, 0.9444, 0.3526], ["Al", 0.6264, 0.1572, 0.4334], ["Al", 0.2884, 0.574, 0.7906], ["Al", 0.8622, 0.5646, 0.0965], ["O", 0.9101, 0.897, 0.4171], ["Mg", 0.2257, 0.3159, 0.259], ["Mg", 0.8908, 0.9231, 0.2122], ["O", 0.5357, 0.2557, 0.7418], ["O", 0.6083, 0.7176, 0.0691], ["Al", 0.448, 0.3692, 0.6739], ["Mg", 0.7954, 0.9956, 0.912], ["O", 0.7593, 0.7841, 0.2727], ["Al", 0.4536, 0.9811, 0.0527], ["O", 0.5861, 0.3394, 0.2083], ["Mg", 0.6912, 0.1004, 0.1626], ["O", 0.992, 0.8389, 0.0946], ["O", 0.7736, 0.8846, 0.5975], ["O", 0.5291, 0.9015, 0.2027], ["O", 0.7, 0.4598, 0.9007], ["Mg", 0.3597, 0.9418, 0.8157], ["Al", 0.4536, 0.2129, 0.8765], ["O", 0.9577, 0.444, 0.5627], ["Mg", 0.9604, 0.1616, 0.0646], ["O", 0.3543, 0.9274, 0.39], ["O", 0.4874, 0.098, 0.3947], ["Mg", 0.2188, 0.3128, 0.9866], ["Al", 0.2258, 0.2304, 0.7294], ["O", 0.3262, 0.2616, 0.1184], ["O", 0.5231, 0.3086, 0.9779], ["O", 0.6712, 0.1045, 0.5736], ["O", 0.9869, 0.7531, 0.6268], ["O", 0.2017, 0.5042, 0.2552], ["O", 0.0446, 0.3306, 0.267], ["O", 0.3396, 0.2708, 0.3772], ["Al", 0.3219, 0.1095, 0.3932], ["Mg", 0.7263, 0.3677, 0.0625], ["O", 0.3063, 0.9747, 0.1097], ["O", 0.4511, 0.5515, 0.0655], ["O", 0.5433, 0.6509, 0.8542], ["O", 0.1628, 0.8794, 0.5727], ["Mg", 0.2794, 0.5695, 0.1006], ["O", 0.8029, 0.2257, 0.1176], ["Mg", 0.7991, 0.6063, 0.3146], ["O", 0.9635, 0.595, 0.2146], ["Mg", 0.1354, 0.7745, 0.7367], ["Al", 0.0526, 0.4585, 0.1718], ["Mg", 0.871, 0.216, 0.2874], ["O", 0.1386, 0.1575, 0.0188], ["Mg", 0.0358, 0.3399, 0.4445], ["Mg", 0.9404, 0.1722, 0.7451], ["O", 0.673, 0.0397, 0.799], ["Al", 0.4732, 0.5819, 0.4664], ["O", 0.4402, 0.4437, 0.5339], ["O", 0.6121, 0.8816, 0.4443], ["O", 0.7296, 0.462, 0.6293], ["O", 0.7947, 0.442, 0.3751], ["O", 0.3255, 0.281, 0.6242], ["O", 0.7645, 0.6806, 0.7292], ["O", 0.4483, 0.8843, 0.6693], ["Mg", 0.0699, 0.7385, 0.2168], ["O", 0.2231, 0.1202, 0.2665], ["Al", 0.1309, 0.03, 0.6062], ["Al", 0.3142, 0.3602, 0.4936], ["Al", 0.9528, 0.7767, 0.9588], ["Mg", 0.3273, 0.8188, 0.5415], ["O", 0.295, 0.6927, 0.6888], ["O", 0.1942, 0.8926, 0.8562], ["O", 0.5557, 0.6512, 0.5778], ["Al", 0.8001, 0.3638, 0.5137], ["Mg", 0.0417, 0.5242, 0.9175], ["O", 0.3089, 0.2704, 0.8526], ["Al", 0.644, 0.4073, 0.3349], ["O", 0.7903, 0.2639, 0.73], ["O", 0.1848, 0.1056, 0.4815], ["Al", 0.0387, 0.4249, 0.6982], ["O", 0.0709, 0.6968, 0.8986], ["O", 0.936, 0.4378, 0.0542], ["O", 0.207, 0.0787, 0.7338], ["Al", 0.2037, 0.5751, 0.3965], ["Mg", 0.9537, 0.6122, 0.5337], ["O", 0.5664, 0.546, 0.3461], ["Al", 0.6677, 0.1675, 0.7174], ["O", 0.1159, 0.873, 0.3271], ["O", 0.0786, 0.6674, 0.4248], ["Mg", 0.8477, 0.0509, 0.5159], ["O", 0.6441, 0.3091, 0.4588], ["O", 0.3109, 0.6459, 0.9286], ["Mg", 0.2162, 0.784, 0.9845], ["O", 0.8841, 0.8601, 0.845], ["Mg", 0.6108, 0.9424, 0.6282], ["Mg", 0.1076, 0.0363, 0.8869], ["Mg", 0.2736, 0.8672, 0.2457], ["O", 0.7309, 0.102, 0.3335], ["Al", 0.4852, 0.2606, 0.122], ["O", 0.1843, 0.4397, 0.4796], ["O", 0.3375, 0.652, 0.4324], ["Al", 0.4664, 0.6975, 0.9815], ["Al", 0.7828, 0.4158, 0.7758], ["O", 0.4338, 0.8489, 0.965], ["O", 0.9282, 0.458, 0.8004], ["O", 0.5243, 0.111, 0.1215], ["Mg", 0.7082, 0.6479, 0.8934], ["O", 0.9796, 0.0493, 0.6291], ["O", 0.732, 0.5223, 0.1649], ["O", 0.7919, 0.6689, 0.4809], ["O", 0.23, 0.7295, 0.1503], ["O", 0.8464, 0.6685, 0.9891], ["Mg", 0.5199, 0.4753, 0.9143]]}, "structure_after_r2scan": {"lattice_angstrom": [[11.168, 0.032, 0.017], [0.032, 11.599, -0.008], [0.017, -0.008, 11.204]], "sites_fractional": [["Al", 0.7614, 0.8218, 0.4405], ["O", 0.1528, 0.4583, 0.0366], ["O", 0.4079, 0.4721, 0.7826], ["O", 0.7543, 0.9483, 0.0899], ["O", 0.89, 0.2462, 0.4652], ["Al", 0.6668, 0.8341, 0.1539], ["Mg", 0.098, 0.0443, 0.3337], ["Mg", 0.4741, 0.7205, 0.7158], ["O", 0.4237, 0.0673, 0.9182], ["Al", 0.0518, 0.824, 0.4674], ["Mg", 0.5713, 0.5884, 0.1786], ["O", 0.9684, 0.0783, 0.2272], ["O", 0.1527, 0.5029, 0.765], ["Al", 0.704, 0.611, 0.6041], ["O", 0.944, 0.0936, 0.8994], ["Al", 0.2561, 0.1216, 0.1187], ["Al", 0.8564, 0.8007, 0.7026], ["O", 0.0772, 0.2792, 0.7103], ["Al", 0.5049, 0.9409, 0.3531], ["Al", 0.6227, 0.1563, 0.4331], ["Al", 0.2883, 0.5754, 0.7897], ["Al", 0.8597, 0.5672, 0.0973], ["O", 0.9069, 0.8919, 0.4157], ["Mg", 0.2275, 0.3245, 0.2555], ["Mg", 0.8986, 0.9233, 0.2157], ["O", 0.5316, 0.2505, 0.7391], ["O", 0.6068, 0.7205, 0.0724], ["Al", 0.4432, 0.3665, 0.6805], ["Mg", 0.7984, 0.9943, 0.9105], ["O", 0.7564, 0.7775, 0.2741], ["Al", 0.4541, 0.9809, 0.0575], ["O", 0.5901, 0.3375, 0.2062], ["Mg", 0.6929, 0.0972, 0.1618], ["O", 0.9931, 0.8352, 0.0953], ["O", 0.7727, 0.8809, 0.6012], ["O", 0.534, 0.9092, 0.1993], ["O", 0.6989, 0.4587, 0.9023], ["Mg", 0.364, 0.9379, 0.8203], ["Al", 0.4523, 0.2078, 0.8765], ["O", 0.9568, 0.4495, 0.5629], ["Mg", 0.9632, 0.1558, 0.0647], ["O", 0.3641, 0.8932, 0.3886], ["O", 0.4796, 0.0931, 0.3977], ["Mg", 0.2166, 0.3134, 0.9833], ["Al", 0.2231, 0.2276, 0.7258], ["O", 0.328, 0.2655, 0.116], ["O", 0.5211, 0.3062, 0.9734], ["O", 0.6699, 0.1031, 0.5732], ["O", 0.9885, 0.7546, 0.6257], ["O", 0.1997, 0.506, 0.2505], ["O", 0.045, 0.3343, 0.2621], ["O", 0.3449, 0.2872, 0.3763], ["Al", 0.3237, 0.1364, 0.3953], ["Mg", 0.7419, 0.3691, 0.0672], ["O", 0.3058, 0.9807, 0.118], ["O", 0.4515, 0.5548, 0.0669], ["O", 0.5431, 0.6505, 0.8544], ["O", 0.1631, 0.88, 0.5724], ["Mg", 0.2774, 0.5713, 0.0966], ["O", 0.8063, 0.221, 0.117], ["Mg", 0.7964, 0.6035, 0.3173], ["O", 0.9646, 0.5944, 0.2132], ["Mg", 0.1373, 0.7768, 0.7359], ["Al", 0.0507, 0.4596, 0.1681], ["Mg", 0.8718, 0.2099, 0.2885], ["O", 0.1411, 0.1588, 0.0199], ["Mg", 0.0281, 0.3512, 0.4376], ["Mg", 0.9414, 0.1702, 0.7414], ["O", 0.6741, 0.0444, 0.801], ["Al", 0.4715, 0.5789, 0.471], ["O", 0.4401, 0.4465, 0.5431], ["O", 0.618, 0.8894, 0.4435], ["O", 0.7254, 0.4602, 0.6308], ["O", 0.7881, 0.4446, 0.3781], ["O", 0.3209, 0.2838, 0.6205], ["O", 0.768, 0.6758, 0.7286], ["O", 0.4503, 0.8825, 0.6723], ["Mg", 0.0692, 0.737, 0.2196], ["O", 0.2268, 0.1345, 0.269], ["Al", 0.1337, 0.0275, 0.6045], ["Al", 0.3129, 0.3714, 0.4957], ["Al", 0.9514, 0.7756, 0.959], ["Mg", 0.3291, 0.8135, 0.5405], ["O", 0.2972, 0.6927, 0.6886], ["O", 0.1947, 0.8927, 0.8565], ["O", 0.5565, 0.6522, 0.5771], ["Al", 0.794, 0.3635, 0.5135], ["Mg", 0.0387, 0.5291, 0.9127], ["O", 0.3077, 0.266, 0.8492], ["Al", 0.6388, 0.4058, 0.3357], ["O", 0.7888, 0.2637, 0.7296], ["O", 0.1965, 0.1017, 0.4837], ["Al", 0.0381, 0.4244, 0.6976], ["O", 0.0707, 0.6981, 0.8962], ["O", 0.9287, 0.4395, 0.0555], ["O", 0.203, 0.0803, 0.7341], ["Al", 0.2015, 0.576, 0.3922], ["Mg", 0.9579, 0.6144, 0.536], ["O", 0.5611, 0.5408, 0.3476], ["Al", 0.6671, 0.1675, 0.717], ["O", 0.1148, 0.8758, 0.3252], ["O", 0.0783, 0.6718, 0.4198], ["Mg", 0.8418, 0.0401, 0.5139], ["O", 0.6396, 0.3053, 0.4575], ["O", 0.3102, 0.6483, 0.9278], ["Mg", 0.2131, 0.7818, 0.983], ["O", 0.881, 0.8572, 0.8459], ["Mg", 0.6101, 0.944, 0.6278], ["Mg", 0.114, 0.037, 0.8885], ["Mg", 0.2761, 0.8617, 0.2451], ["O", 0.7304, 0.1027, 0.3342], ["Al", 0.4894, 0.2609, 0.1192], ["O", 0.1799, 0.4446, 0.4758], ["O", 0.3354, 0.6435, 0.4336], ["Al", 0.4662, 0.6994, 0.9823], ["Al", 0.7805, 0.4117, 0.7765], ["O", 0.4324, 0.8493, 0.9695], ["O", 0.9264, 0.4543, 0.8017], ["O", 0.5241, 0.1138, 0.1211], ["Mg", 0.7092, 0.6411, 0.8915], ["O", 0.9801, 0.0525, 0.6193], ["O", 0.7295, 0.5251, 0.1661], ["O", 0.7929, 0.6676, 0.4827], ["O", 0.2304, 0.7284, 0.1499], ["O", 0.8478, 0.6664, 0.9874], ["Mg", 0.5184, 0.4738, 0.9201]]}, "run_times": ["r²SCAN and HSE06 on the channel's crystal in our DFT code (4 atoms): 11 s on 16 vCPUs (Intel Xeon).", "melt, quench and vibrations of the glass with PET-MAD, 6 runs (126 atoms): 1,269 to 2,663 s each on 4 vCPUs (AMD EPYC, Intel Xeon).", "r²SCAN relaxation of the glass in our DFT code, 6 runs (126 atoms): 90 to 244 s each on 16 vCPUs (AMD EPYC, Intel Xeon).", "levels of the glass in our DFT code, once with HSE06 and twice with dielectric-dependent PBE0, 6 runs (126 atoms): 185 to 324 s each on 16 vCPUs (AMD EPYC).", "melt and quench of the insulator on the channel with PET-MAD, 10 runs (312 atoms): 692 to 1,332 s each on 16 vCPUs (AMD EPYC, Intel Xeon).", "r²SCAN relaxation of the stack in our DFT code, 10 runs (402 atoms): 285 to 746 s each on 16 vCPUs (AMD EPYC, Intel Xeon)."]}